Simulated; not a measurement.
{"formula": "U2CuSb4", "space_group": "P-4m2", "property": "electric field gradients and quadrupole couplings", "method": {"name": "r²SCAN", "program": "dft", "known_error": "In our tests on 74 crystals, none a known magnet or with a U, 83 quadrupole couplings lay typically 10% from the measured ones, but small ones can be far off, and in four salts with nearly degenerate d orbitals Fe's Mössbauer splittings were mostly 1.6 to 3 times too large."}, "notes": ["The gradients are for atoms at rest. Vzz is the tensor's principal value of largest size. A coupling is the size of eQVzz/h, for the isotope's tabulated quadrupole moment Q (Stone, IAEA, INDC(NDS)-0833, 2021). A site's number counts its element's sites in the structure's order.", "Spin–orbit coupling is left out, which can move the gradients at and beside U and Sb. In our tests it moved some heavy elements' by next to nothing, and Bi's in Bi₂Se₃ by over half.", "The remaining notes are on the crystal's structure and ground state.", "A partly filled 5f shell has several states in r²SCAN, and a calculation can end in one that is up to 0.1 eV per atom above the lowest, with another gap and another ranking of the magnetic orders. In our tests, r²SCAN's volumes for metals with moments on uranium ran from 4% too small to 7% too large.", "DFT can miss strong correlation in the 5f bands of uranium, so the real states at the Fermi level may be quite different.", "r²SCAN can give a metal moments that are too large, or that the real one lacks, and can choose the wrong order."], "caution": "Some of these results are doubtful; see the notes after them.", "values": {"sites": {"U": {"Vzz_1e21_V_per_m2": null}, "Cu": {"Vzz_1e21_V_per_m2": 0.11, "asymmetry": 0.0, "Vzz_axis": "along c", "isotope": "63Cu", "quadrupole_coupling_size_MHz": 0.574, "highest_NQR_line_MHz": 0.287}, "Sb1": {"Vzz_1e21_V_per_m2": -33.5, "asymmetry": 0.02, "isotope": "121Sb", "quadrupole_coupling_size_MHz": 440, "highest_NQR_line_MHz": 132}, "Sb2": {"Vzz_1e21_V_per_m2": -35.8, "asymmetry": 0.0, "isotope": "121Sb", "quadrupole_coupling_size_MHz": 470, "highest_NQR_line_MHz": 141}, "Sb3": {"Vzz_1e21_V_per_m2": 11.3, "asymmetry": 0.63, "isotope": "121Sb", "quadrupole_coupling_size_MHz": 149, "highest_NQR_line_MHz": 41.8}}}, "structure": {"cell": {"a": 4.357, "c": 9.467}, "sites": [["U", "2g", 0, 0.5, 0.2387], ["Cu", "1a", 0, 0, 0], ["Sb", "1c", 0.5, 0.5, 0.5], ["Sb", "1d", 0, 0, 0.5], ["Sb", "2g", 0, 0.5, 0.8546]], "relaxed_in": "r²SCAN", "starting_structure": "a calculated one from the Alexandria database"}, "ground_state": {"method": "r²SCAN", "program": "dft", "energy_above_hull_meV_per_atom": 0, "magnetic_order": "antiferromagnetic"}, "notes_on_the_results": {"notes": ["In 10²¹ V/m², Vzz comes out as −5.29 (asymmetry 0.54) at U. That isn't given as a value, since the f shell may be partly filled, and this calculation can't be relied on for which of its orbitals are filled.", "At Cu, a coarser mesh of k-points changes the gradient by 17%.", "By Löwdin's projections, Cu's d orbitals hold 9.70 electrons, and dxy + dx²−y² − (dxz + dyz)/2 − dz² is 0.00, with z along the axis of Vzz. These counts move charge from anions to cations, so they compare only between sites with like neighbours, and to about 0.03 electron. A positive imbalance makes Vzz more positive, but uneven p orbitals, which aren't counted, often outweigh it.", "At Sb1, Sb2 and Sb3, a coarser mesh of k-points may change the gradient by up to a quarter, or by 0.04 × 10²¹ V/m² where it is small.", "The gradients are those of the magnetic state, whose order, uneven filling of the orbitals or slight distortion can give a site a gradient or an asymmetry that the structure's symmetry forbids. Where it makes a site's atoms differ, the largest is given. Vzz runs from +0.016 to +0.108 at Cu. An NQR line leaves out the hyperfine field of that order, which would split it.", "The remaining notes are on the crystal's structure and ground state.", "The ground state's moments on uranium are the spins alone, without the orbital moments that spin–orbit coupling brings. The real moments on uranium, and their order, may be quite different, and in many such metals they vanish."]}, "run_times": {"this_property": ["r²SCAN single point with electric field gradients, 2 runs (28 atoms, spin-polarised): 4.6 min (5×5×5 k-mesh) and 5.3 min (150 k-points) on 16 vCPUs (Intel Xeon).", "r²SCAN single point (28 atoms, 128 k-points, spin-polarised): 5.5 min on 16 vCPUs (Intel Xeon).", "Together these used 4.1 vCPU-hours."]}}